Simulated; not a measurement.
{"formula": "ZrTiCS", "space_group": "P-3m1", "property": "optical response and colour of a metal", "method": {"name": "r²SCAN", "program": "dft", "known_error": "In our tests on 21 metals, its reflectance near 633 nm missed the measured one by 4 percentage points in the median, but by 19 to 28 in copper, TiN and AuAl₂, and in an earlier test by 38 in VN."}, "notes": ["The spectrum is that of independent particles, without local fields or spin–orbit coupling. The free electrons' damping isn't calculated, but taken as 0.1 eV. The transitions between bands are smeared by 0.1 eV, and their lifetimes, which would smooth peaks and dips, are left out.", "A reflectance is a flat surface's at normal incidence, and the colour is that of its mirror reflection in daylight. They and ε are means over polarisations. The film is free-standing and has that mean ε, and the sunlight is AM1.5G. The sphere is far smaller than the wavelength, and a value for a range is a mean over photon energy.", "The lowest plasmon is taken as the first energy at which ε₁ rises through zero with an ε₂ under 2, or under 5 if that zero is sharp. The strongest peak of energy loss can lie far higher. Over 8 eV ε₁ often grazes zero, so the plasmon can be many eV wide, and another zero could have counted. Its energy hasn't been tested against measurement."], "structure": {"cell": {"a": 3.325, "c": 11.705}, "sites": [["Zr", "2d", "1/3", "2/3", 0.1075], ["Ti", "2d", "1/3", "2/3", 0.4082], ["C", "1a", 0, 0, 0], ["C", "1b", 0, 0, 0.5], ["S", "2d", "1/3", "2/3", 0.7348]], "relaxed_in": "r²SCAN", "starting_structure": "a calculated one from the Open Quantum Materials Database"}, "values": {"unscreened_plasma_energy_of_free_electrons_eV": 2.7, "least_unscreened_plasma_energy_over_polarisations_eV": 2.02, "polarisation_of_plasmon_and_onset": "across c", "lowest_plasmon_eV": 21.07, "interband_onset_eV": null, "reflectance_percent": {"450 nm": 36, "550 nm": 44, "633 nm": 50, "650 nm": 50}, "permittivity_at_633_nm": {"ε1": 0.33, "ε2": 13}, "interband_ε2": {"0.5 eV": 61, "0.75 eV": 47, "1 eV": 36, "1.25 eV": 28, "1.5 eV": 16, "2 eV": 13, "3 eV": 9.5, "5 eV": 11}, "colour_CIELAB": {"L*": 72, "a*": 3, "b*": 10, "C*": 10}, "sunlight_absorbed_by_an_opaque_piece_percent": 47, "daylight_through_a_10_nm_film_percent": 38, "width_of_hyperbolic_range_eV": 0.0, "absorption_of_a_small_sphere_in_water_um2_per_um3": {"400 to 700 nm": 20, "700 to 1350 nm": 6.3}, "mean_interband_ε2_from_800_to_2500_nm": 36}, "ground_state": {"method": "r²SCAN", "program": "dft", "energy_above_hull_meV_per_atom": 35, "magnetic_order": "none"}, "notes_on_the_results": {"notes": ["The free electrons' plasma energy is 2.70 eV (3.0 across c and 2.0 along c). The plasmon is given for light polarised across c, where the crystal conducts best. That polarisation's ε₁ first rises through zero at 2.44 eV, but with an ε₂ of 7.4 that is too damped to count as a plasmon. The lowest zero that is sharp, or has little loss, is the plasmon at 21.07 eV.", "Up to 8 eV, the mean ε₂ of the transitions between bands has a local peak of 11 at 5.1 eV. For light polarised across c, the ε₂ of the transitions between bands is already over 1 at 0.3 eV, the lowest energy that is looked at, so no onset is given. A clear window, in which it stays under 1 just above the plasmon, is looked for only where the plasmon lies under 5 eV.", "At 633 nm, by axis, ε is −3.7 + 12i across c and 8.3 + 16i along c. Depending on the polarisation, it reflects 53% across c and 45% along c, a contrast of 7 points by the unrounded values.", "The absorption of a small sphere of it in water has no strong, clear peak between 0.5 and 5 eV. The sphere's plasmon needs ε₁ near −3.5 and a small ε₂.", "From 0.36 eV to 2.43 eV, ε₁ is negative for one polarisation and positive for another, and that is the widest of several such stretches. But to count as hyperbolic it has to be larger in size than ε₂ in both, and no such range is 0.05 eV wide. Within that stretch it comes nearest at 1.65 eV, where ε is −7.4 + 13i across c and 8.4 + 15i along c."]}, "run_times": {"this_property": ["r²SCAN single point with independent-particle optics (8 atoms, 676 k-points, 91 bands, k·p interpolation between the k-points): 2.2 min on 4 vCPUs (Intel Xeon)."]}}